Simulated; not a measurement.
{"formula": "Rb2Ba3Br8", "space_group": "C2/m", "property": "relaxed structure and formation energy", "method": {"name": "r²SCAN+rVV10", "program": "dft"}, "notes": ["A learned potential took the relaxation's first steps, and DFT finished it. No distortion of lower symmetry was looked for, except any that an order of spins or orbitals brings, so the crystal may be unstable against one.", "The hull is built from a list of measured and predicted phases of these elements, in the same method. Most of those were relaxed by a learned potential and then loosely by DFT, which in a few left the potential's cell as it was.", "A label such as Ba1 counts that element's sites, in the structure's order.", "The formation energy is relative to bcc Rb, bcc Ba and solid Br₂.", "Our list of phases has no other structure of this formula, so none was compared.", "The gap of a halide in r²SCAN+rVV10 is typically 25 to 35% too narrow, by our tests."], "structure": {"cell": {"a": 16.501, "b": 9.672, "c": 8.102, "beta": 111.22}, "sites": [["Rb", "4i", 0.2743, 0, 0.8493], ["Ba", "2a", 0, 0, 0], ["Ba", "4h", 0, 0.2608, 0.5], ["Br", "4i", 0.1081, 0, 0.4227], ["Br", "4i", 0.3841, 0, 0.5642], ["Br", "8j", 0.1188, 0.2226, 0.9067]], "relaxed_in": "r²SCAN+rVV10", "before_relaxation": {"source": "a calculated one from the Alexandria database", "space_group": "C2/m", "cell": {"a": 16.836, "b": 9.839, "c": 8.305, "beta": 110.48}, "sites": [["Rb", "4i", 0.2761, 0, 0.854], ["Ba", "2a", 0, 0, 0], ["Ba", "4h", 0, 0.2583, 0.5], ["Br", "4i", 0.1062, 0, 0.416], ["Br", "4i", 0.3899, 0, 0.5757], ["Br", "8j", 0.1166, 0.2219, 0.8995]]}}, "values": {"formation_energy_eV_per_atom": -2.269, "energy_above_hull_meV_per_atom": 114, "cohesive_energy_eV_per_atom": 3.82, "band_gap_eV": 5.02, "gap_is_direct": false, "least_direct_gap_eV": 5.05, "density_g_per_cm3": 3.37, "volume_Å3_per_atom": 46.36, "magnetic_order": "none", "dimensions_of_bonding": 3, "is_polar": false, "nearest_neighbours_Å": {"Ba–Br": 3.16, "Rb–Br": 3.41}, "neighbours": {"Rb": "6 Br at 3.41 to 3.55 Å [distorted RbBr₆ trigonal prism]", "Ba1": "6 Br (4 at 3.18 and 2 at 3.24 Å) [BaBr₆ octahedron, angles 84 to 96°]", "Ba2": "6 Br (2 at 3.16, 2 at 3.19 and 2 at 3.28 Å) [BaBr₆ octahedron, angles 79 to 97°]", "Br1": "3 Ba (1 at 3.24 and 2 at 3.28 Å) and 1 Rb at 3.55 Å", "Br2": "2 Ba at 3.16 Å and 1 Rb at 3.41 Å", "Br3": "2 Ba at 3.18 and 3.19 Å and 2 Rb at 3.42 and 3.51 Å"}, "lowest_mixture_of_other_formulas": [{"formula": "RbBa2Br5", "space_group": "P2_1/c", "share_of_atoms": 0.821, "formation_energy_eV_per_atom": -2.416, "structure_is_from": "the Materials Project"}, {"formula": "Rb2BaBr4", "space_group": "I-42d", "share_of_atoms": 0.179, "formation_energy_eV_per_atom": -2.233, "structure_is_from": "the Materials Project"}], "energy_above_that_mixture_meV_per_atom": 114}, "notes_on_the_results": {"notes": ["Through its 6 Br, each Ba shares edges with 4 Ba. That count leaves out Rb.", "No moments survive from a start with parallel spins.", "The band gap is indirect, from a point near k = (0.26, 0.02, −0.38) to Γ. At their nearest, the two edges' k-points lie 0.29 Å⁻¹ apart. The least direct gap lies at Γ. Here k is in the reciprocal axes of the conventional cell."], "on_the_method": {"known_error": "On compounds with a large volume per atom in our tests, it missed measured formation enthalpies by 0.06 eV per atom and volumes by 1.7% on average. Its competing phases and elements may have used any of our builds. Put on one zero, their energies agreed within 0.13 meV per atom in nine of ten, but about one magnetic run in fifty ended in another state."}}, "run_times": {"relaxation_and_ground_state": ["The learned potential PET-MAD, first guess at the structure, which DFT may not use (13 atoms): 17 s on 4 vCPUs (Intel Xeon).", "r²SCAN+rVV10 single point (13 atoms, 24 k-points, spin-polarised): 7 s on 16 vCPUs (Intel Xeon).", "r²SCAN+rVV10 relaxation, 2 runs (13 atoms): 9 s (72 k-points, 2 steps) and 11 s (24 k-points, 5 steps) on 16 vCPUs (Intel Xeon).", "r²SCAN+rVV10 single point with band energies, 3 runs (13 atoms, 24 k-points): from 8 s (bands at 34 k-points) to 15 s (bands at 32 k-points) on 16 vCPUs (Intel Xeon), summing to 37 s.", "Together these used 18 vCPU-minutes."]}}